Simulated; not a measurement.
{"formula": "YHf2Co9", "space_group": "R-3m", "property": "electric field gradients and quadrupole couplings", "method": {"name": "r²SCAN", "program": "dft", "known_error": "In our tests on 74 crystals, none a known magnet or with a U, 83 quadrupole couplings lay typically 10% from the measured ones, but small ones can be far off, and in four salts with nearly degenerate d orbitals Fe's Mössbauer splittings were mostly 1.6 to 3 times too large."}, "notes": ["The gradients are for atoms at rest. Vzz is the tensor's principal value of largest size. A coupling is the size of eQVzz/h, for the isotope's tabulated quadrupole moment Q (Stone, IAEA, INDC(NDS)-0833, 2021). A site's number counts its element's sites in the structure's order.", "Spin–orbit coupling is left out, which can move the gradients at and beside Hf. In our tests it moved some heavy elements' by next to nothing, and Bi's in Bi₂Se₃ by over half.", "The gradients are those of the magnetic state, whose order, uneven filling of the orbitals or slight distortion can give a site a gradient or an asymmetry that the structure's symmetry forbids. Where it makes a site's atoms differ, the largest is given. An NQR line leaves out the hyperfine field of that order, which would split it.", "The remaining notes are on the crystal's structure and ground state.", "r²SCAN puts the magnetic metals Cr, Fe and Co too low in energy beside many of their compounds, so one that has been made can seem unstable, most of all where that element is among its competing phases.", "r²SCAN can give a metal moments that are too large, or that the real one lacks, and can choose the wrong order."], "caution": "Some of these results are doubtful; see the notes after them.", "values": {"sites": {"Y": {"Vzz_1e21_V_per_m2": 5.48, "asymmetry": 0.0}, "Hf": {"Vzz_1e21_V_per_m2": 6.42, "asymmetry": 0.0, "isotope": "177Hf", "quadrupole_coupling_size_MHz": 523, "highest_NQR_line_MHz": 112}, "Co1": {"Vzz_1e21_V_per_m2": -6.84, "asymmetry": 0.0, "Vzz_axis": "along c", "isotope": "59Co", "quadrupole_coupling_size_MHz": 69.5, "highest_NQR_line_MHz": 14.9}, "Co2": {"Vzz_1e21_V_per_m2": -4.29, "asymmetry": 0.0, "Vzz_axis": "along c", "isotope": "59Co", "quadrupole_coupling_size_MHz": 43.6, "highest_NQR_line_MHz": 9.34}, "Co3": {"Vzz_1e21_V_per_m2": -4.87, "asymmetry": 0.57, "Vzz_axis": "at 43° to its shortest bond (to Co)", "isotope": "59Co", "quadrupole_coupling_size_MHz": 49.4, "highest_NQR_line_MHz": 10.2}}}, "structure": {"cell": {"a": 4.883, "c": 23.645}, "sites": [["Y", "3a", 0, 0, 0], ["Hf", "6c", 0, 0, 0.1417], ["Co", "3b", 0, 0, 0.5], ["Co", "6c", 0, 0, 0.3308], ["Co", "18h", 0.1672, 0.8328, 0.2487]], "relaxed_in": "r²SCAN", "starting_structure": "a calculated one from the Alexandria database"}, "ground_state": {"method": "r²SCAN", "program": "dft", "energy_above_hull_meV_per_atom": 30, "magnetic_order": "ferromagnetic"}, "notes_on_the_results": {"notes": ["By Löwdin's projections, Co1's d orbitals hold 7.77 electrons, and dxy + dx²−y² − (dxz + dyz)/2 − dz² is −0.07, with z along the axis of Vzz; Co2's d orbitals hold 7.77 electrons, and dxy + dx²−y² − (dxz + dyz)/2 − dz² is +0.05, with z along the axis of Vzz; Co3's d orbitals hold 7.79 electrons, and dxy + dx²−y² − (dxz + dyz)/2 − dz² is 0.00, with z along the axis of Vzz. These counts move charge from anions to cations, so they compare only between sites with like neighbours, and to about 0.03 electron. A positive imbalance makes Vzz more positive, but uneven p orbitals, which aren't counted, often outweigh it.", "At Y and Hf, a coarser mesh of k-points may change the gradient by up to a quarter, or by 0.04 × 10²¹ V/m² where it is small."]}, "run_times": {"this_property": ["r²SCAN single point with electric field gradients, 2 runs (12 atoms, spin-polarised): 36 s (500 k-points) and 68 s (1,323 k-points) on 16 vCPUs (AMD EPYC).", "r²SCAN single point (12 atoms, 500 k-points, spin-polarised): 53 s on 16 vCPUs (AMD EPYC).", "Together these used 42 vCPU-minutes."]}}